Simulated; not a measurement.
{"series": "on several surfaces: AlCl₃ monomer dissociates at its bond to Cl", "what_changes": "the surface", "about": "These values are gathered from the members' own records, and the series may have further members that aren't given here. A pair of members is compared in the methods that have both. The methods disagree on it if two put it in opposite orders, each by more than any stated margin, and it's otherwise too close to tell if one is within that margin. Signs are counted likewise. A percentage is null where the mean size is within the margin. Agreement between methods doesn't show that they're right.", "quantities": [{"quantity": "the barrier from the lowest earlier minimum on the surface to the saddle, in eV", "methods_and_checks": ["Plane-wave PAW DFT on slabs in VASP 6.6.1, with no zero-point terms. A learned potential proposed the structures, r²SCAN+rVV10 converged them, and any other method is a single point on those. This sort of step missed our check against measurements. Against 2 measured activation energies of water's and methanol's sticking on Si(001), with zero-point terms added, r²SCAN+rVV10 was off by 0.45 eV on average (123% of their mean size), and too low in each. On the same structures the error was 0.27 eV (74%) in HSE06-D3(BJ), 0.33 eV (92%) in rev-vdW-DF2, 0.15 eV (40%) in RPBE. An apparent activation energy of sticking is only a rough measure of the saddle's energy from the gas. No precursor was checked. These checks, and any counts of repeated searches, are from calculations in our DFT code, another code. On our DFT code's structures for 81 cases, VASP's barriers and energies differed from that code's by a mean 0.016 eV in r²SCAN+rVV10 (1.4% of their mean size), by 0.009 eV or less in HSE06-D3(BJ) and RPBE (under 1%), and by 0.031 eV in rev-vdW-DF2 (3%). In the 38 quickest of 64 cases that were repeated whole, r²SCAN+rVV10's values differed by a median 0.013 eV (1%). But three of those searches ended with another path or site, and had values up to fourfold, or 1.5 eV, apart. RPBE has no dispersion term, so can put a state that dispersion binds, as it does a large adsorbed molecule, far too high. The methods' agreement is therefore also counted without it."], "members": [{"member": "bare Si(100), with buckled dimers (p(2×2))", "note": "Its value was withheld."}, {"member": "bare amorphous InGaZnO₄", "note": "It lies at whichever site of one amorphous patch its own search chose, so a difference from another member can be that of their sites.", "r²SCAN+rVV10": 0.03, "HSE06-D3(BJ)": 0.01, "rev-vdW-DF2": 0.02, "RPBE": -0.1}, {"member": "bare anatase TiO₂(101)", "r²SCAN+rVV10": 0.98, "HSE06-D3(BJ)": 0.95, "rev-vdW-DF2": 0.94, "RPBE": 0.89}, {"member": "bare monoclinic HfO₂(-111)", "note": "Only a later part of the step has a saddle."}, {"member": "bare monoclinic ZrO₂(-111)", "note": "Only a later part of the step has a saddle."}, {"member": "bare wurtzite ZnO(10-10)", "r²SCAN+rVV10": 0.26, "HSE06-D3(BJ)": 0.27, "rev-vdW-DF2": 0.27, "RPBE": 0.19}, {"member": "bare β-Si₃N₄(0001)", "note": "Its own record lists a doubt.", "r²SCAN+rVV10": 0.23, "HSE06-D3(BJ)": 0.22, "rev-vdW-DF2": 0.19, "RPBE": 0.24}], "agreement": {"margin": 0.03, "all methods but RPBE": {"on_each_member's_sign": {"agree": 3, "disagree": 0, "too_close_to_tell": 1}, "on_each_pair's_order": {"agree": 5, "disagree": 0, "too_close_to_tell": 1}}, "all methods": {"on_each_member's_sign": {"agree": 3, "disagree": 0, "too_close_to_tell": 1}, "on_each_pair's_order": {"agree": 5, "disagree": 1}}, "HSE06-D3(BJ) against r²SCAN+rVV10": {"on_each_member's_sign": {"agree": 3, "disagree": 0, "too_close_to_tell": 1}, "on_each_pair's_order": {"agree": 5, "disagree": 0, "too_close_to_tell": 1}, "mean_difference": -0.0125, "mean_absolute_difference_as_percent_of_the_mean_size": 4.7, "mean_absolute_difference_in_changes_between_members_as_percent_of_their_mean_size": 4.5}, "rev-vdW-DF2 against r²SCAN+rVV10": {"on_each_member's_sign": {"agree": 3, "disagree": 0, "too_close_to_tell": 1}, "on_each_pair's_order": {"agree": 5, "disagree": 0, "too_close_to_tell": 1}, "mean_difference": -0.02, "mean_absolute_difference_as_percent_of_the_mean_size": 6.7, "mean_absolute_difference_in_changes_between_members_as_percent_of_their_mean_size": 6.3}, "RPBE against r²SCAN+rVV10": {"on_each_member's_sign": {"agree": 3, "disagree": 0, "too_close_to_tell": 1}, "on_each_pair's_order": {"agree": 5, "disagree": 0, "too_close_to_tell": 1}, "mean_difference": -0.07, "mean_absolute_difference_as_percent_of_the_mean_size": 20.0, "mean_absolute_difference_in_changes_between_members_as_percent_of_their_mean_size": 15.3}}}, {"quantity": "the largest rise on the whole way from the reactants to the products, any desorption included, in eV", "methods_and_checks": ["Plane-wave PAW DFT on slabs in VASP 6.6.1, with no zero-point terms. A learned potential proposed the structures, r²SCAN+rVV10 converged them, and any other method is a single point on those. This sort of step missed our check against measurements. Against 2 measured activation energies of water's and methanol's sticking on Si(001), with zero-point terms added, r²SCAN+rVV10 was off by 0.45 eV on average (123% of their mean size), and too low in each. On the same structures the error was 0.27 eV (74%) in HSE06-D3(BJ), 0.33 eV (92%) in rev-vdW-DF2, 0.15 eV (40%) in RPBE. An apparent activation energy of sticking is only a rough measure of the saddle's energy from the gas. No precursor was checked. These checks, and any counts of repeated searches, are from calculations in our DFT code, another code. On our DFT code's structures for 81 cases, VASP's barriers and energies differed from that code's by a mean 0.016 eV in r²SCAN+rVV10 (1.4% of their mean size), by 0.009 eV or less in HSE06-D3(BJ) and RPBE (under 1%), and by 0.031 eV in rev-vdW-DF2 (3%). In the 38 quickest of 64 cases that were repeated whole, r²SCAN+rVV10's values differed by a median 0.013 eV (1%). But three of those searches ended with another path or site, and had values up to fourfold, or 1.5 eV, apart. RPBE has no dispersion term, so can put a state that dispersion binds, as it does a large adsorbed molecule, far too high. The methods' agreement is therefore also counted without it."], "members": [{"member": "bare Si(100), with buckled dimers (p(2×2))", "note": "Its value was withheld."}, {"member": "bare amorphous InGaZnO₄", "note": "It lies at whichever site of one amorphous patch its own search chose, so a difference from another member can be that of their sites.", "r²SCAN+rVV10": 0.03, "HSE06-D3(BJ)": 0.01, "rev-vdW-DF2": 0.02, "RPBE": 0.0}, {"member": "bare anatase TiO₂(101)", "r²SCAN+rVV10": 0.98, "HSE06-D3(BJ)": 0.95, "rev-vdW-DF2": 0.94, "RPBE": 0.89}, {"member": "bare monoclinic HfO₂(-111)", "note": "Only a later part of the step has a saddle."}, {"member": "bare monoclinic ZrO₂(-111)", "note": "Only a later part of the step has a saddle."}, {"member": "bare wurtzite ZnO(10-10)", "r²SCAN+rVV10": 0.26, "HSE06-D3(BJ)": 0.27, "rev-vdW-DF2": 0.27, "RPBE": 0.19}, {"member": "bare β-Si₃N₄(0001)", "note": "Its own record lists a doubt.", "r²SCAN+rVV10": 0.23, "HSE06-D3(BJ)": 0.22, "rev-vdW-DF2": 0.19, "RPBE": 0.24}], "agreement": {"margin": 0.03, "all methods but RPBE": {"on_each_member's_sign": {"agree": 3, "disagree": 0, "too_close_to_tell": 1}, "on_each_pair's_order": {"agree": 5, "disagree": 0, "too_close_to_tell": 1}}, "all methods": {"on_each_member's_sign": {"agree": 3, "disagree": 0, "too_close_to_tell": 1}, "on_each_pair's_order": {"agree": 5, "disagree": 1}}, "HSE06-D3(BJ) against r²SCAN+rVV10": {"on_each_member's_sign": {"agree": 3, "disagree": 0, "too_close_to_tell": 1}, "on_each_pair's_order": {"agree": 5, "disagree": 0, "too_close_to_tell": 1}, "mean_difference": -0.0125, "mean_absolute_difference_as_percent_of_the_mean_size": 4.7, "mean_absolute_difference_in_changes_between_members_as_percent_of_their_mean_size": 4.5}, "rev-vdW-DF2 against r²SCAN+rVV10": {"on_each_member's_sign": {"agree": 3, "disagree": 0, "too_close_to_tell": 1}, "on_each_pair's_order": {"agree": 5, "disagree": 0, "too_close_to_tell": 1}, "mean_difference": -0.02, "mean_absolute_difference_as_percent_of_the_mean_size": 6.7, "mean_absolute_difference_in_changes_between_members_as_percent_of_their_mean_size": 6.3}, "RPBE against r²SCAN+rVV10": {"on_each_member's_sign": {"agree": 3, "disagree": 0, "too_close_to_tell": 1}, "on_each_pair's_order": {"agree": 5, "disagree": 0, "too_close_to_tell": 1}, "mean_difference": -0.045, "mean_absolute_difference_as_percent_of_the_mean_size": 13.3, "mean_absolute_difference_in_changes_between_members_as_percent_of_their_mean_size": 11.8}}}, {"quantity": "the saddle's energy from the gas, in eV", "methods_and_checks": ["Plane-wave PAW DFT on slabs in VASP 6.6.1, with no zero-point terms. A learned potential proposed the structures, r²SCAN+rVV10 converged them, and any other method is a single point on those. This sort of step missed our check against measurements. Against 2 measured activation energies of water's and methanol's sticking on Si(001), with zero-point terms added, r²SCAN+rVV10 was off by 0.45 eV on average (123% of their mean size), and too low in each. On the same structures the error was 0.27 eV (74%) in HSE06-D3(BJ), 0.33 eV (92%) in rev-vdW-DF2, 0.15 eV (40%) in RPBE. An apparent activation energy of sticking is only a rough measure of the saddle's energy from the gas. No precursor was checked. These checks, and any counts of repeated searches, are from calculations in our DFT code, another code. On our DFT code's structures for 81 cases, VASP's barriers and energies differed from that code's by a mean 0.016 eV in r²SCAN+rVV10 (1.4% of their mean size), by 0.009 eV or less in HSE06-D3(BJ) and RPBE (under 1%), and by 0.031 eV in rev-vdW-DF2 (3%). In the 38 quickest of 64 cases that were repeated whole, r²SCAN+rVV10's values differed by a median 0.013 eV (1%). But three of those searches ended with another path or site, and had values up to fourfold, or 1.5 eV, apart. RPBE has no dispersion term, so can put a state that dispersion binds, as it does a large adsorbed molecule, far too high. The methods' agreement is therefore also counted without it."], "members": [{"member": "bare Si(100), with buckled dimers (p(2×2))", "note": "Its value was withheld."}, {"member": "bare amorphous InGaZnO₄", "note": "It lies at whichever site of one amorphous patch its own search chose, so a difference from another member can be that of their sites.", "r²SCAN+rVV10": -3.91, "HSE06-D3(BJ)": -3.95, "rev-vdW-DF2": -3.41, "RPBE": -2.12}, {"member": "bare anatase TiO₂(101)", "r²SCAN+rVV10": -1.76, "HSE06-D3(BJ)": -1.91, "rev-vdW-DF2": -1.48, "RPBE": -0.37}, {"member": "bare monoclinic HfO₂(-111)", "note": "Only a later part of the step has a saddle."}, {"member": "bare monoclinic ZrO₂(-111)", "note": "Only a later part of the step has a saddle."}, {"member": "bare wurtzite ZnO(10-10)", "r²SCAN+rVV10": -3.53, "HSE06-D3(BJ)": -3.6, "rev-vdW-DF2": -3.1, "RPBE": -1.95}, {"member": "bare β-Si₃N₄(0001)", "note": "Its own record lists a doubt.", "r²SCAN+rVV10": -4.02, "HSE06-D3(BJ)": -4.3, "rev-vdW-DF2": -3.72, "RPBE": -2.44}], "agreement": {"margin": 0.03, "all methods but RPBE": {"on_each_member's_sign": {"agree": 4, "disagree": 0}, "on_each_pair's_order": {"agree": 6, "disagree": 0}}, "all methods": {"on_each_member's_sign": {"agree": 4, "disagree": 0}, "on_each_pair's_order": {"agree": 6, "disagree": 0}}, "HSE06-D3(BJ) against r²SCAN+rVV10": {"on_each_member's_sign": {"agree": 4, "disagree": 0}, "on_each_pair's_order": {"agree": 6, "disagree": 0}, "mean_difference": -0.135, "mean_absolute_difference_as_percent_of_the_mean_size": 4.1, "mean_absolute_difference_in_changes_between_members_as_percent_of_their_mean_size": 11.2}, "rev-vdW-DF2 against r²SCAN+rVV10": {"on_each_member's_sign": {"agree": 4, "disagree": 0}, "on_each_pair's_order": {"agree": 6, "disagree": 0}, "mean_difference": 0.377, "mean_absolute_difference_as_percent_of_the_mean_size": 11.4, "mean_absolute_difference_in_changes_between_members_as_percent_of_their_mean_size": 11.0}, "RPBE against r²SCAN+rVV10": {"on_each_member's_sign": {"agree": 4, "disagree": 0}, "on_each_pair's_order": {"agree": 6, "disagree": 0}, "mean_difference": 1.58, "mean_absolute_difference_as_percent_of_the_mean_size": 48.0, "mean_absolute_difference_in_changes_between_members_as_percent_of_their_mean_size": 16.8}}}, {"quantity": "the adsorption energy, in eV", "methods_and_checks": ["Plane-wave PAW DFT on slabs in VASP 6.6.1, with no zero-point terms. A learned potential proposed the structures, r²SCAN+rVV10 converged them, and any other method is a single point on those. This sort of step missed our check against measurements. Against 2 measured activation energies of water's and methanol's sticking on Si(001), with zero-point terms added, r²SCAN+rVV10 was off by 0.45 eV on average (123% of their mean size), and too low in each. On the same structures the error was 0.27 eV (74%) in HSE06-D3(BJ), 0.33 eV (92%) in rev-vdW-DF2, 0.15 eV (40%) in RPBE. An apparent activation energy of sticking is only a rough measure of the saddle's energy from the gas. No precursor was checked. These checks, and any counts of repeated searches, are from calculations in our DFT code, another code. On our DFT code's structures for 81 cases, VASP's barriers and energies differed from that code's by a mean 0.016 eV in r²SCAN+rVV10 (1.4% of their mean size), by 0.009 eV or less in HSE06-D3(BJ) and RPBE (under 1%), and by 0.031 eV in rev-vdW-DF2 (3%). In the 38 quickest of 64 cases that were repeated whole, r²SCAN+rVV10's values differed by a median 0.013 eV (1%). But three of those searches ended with another path or site, and had values up to fourfold, or 1.5 eV, apart. RPBE has no dispersion term, so can put a state that dispersion binds, as it does a large adsorbed molecule, far too high. The methods' agreement is therefore also counted without it."], "members": [{"member": "bare Si(100), with buckled dimers (p(2×2))", "note": "Its own record lists a doubt.", "r²SCAN+rVV10": -2.21, "HSE06-D3(BJ)": -2.38, "rev-vdW-DF2": -2.07, "RPBE": -1.37}, {"member": "bare amorphous InGaZnO₄", "note": "It lies at whichever site of one amorphous patch its own search chose, so a difference from another member can be that of their sites.", "r²SCAN+rVV10": -3.94, "HSE06-D3(BJ)": -3.96, "rev-vdW-DF2": -3.43, "RPBE": -2.02}, {"member": "bare anatase TiO₂(101)", "r²SCAN+rVV10": -2.74, "HSE06-D3(BJ)": -2.86, "rev-vdW-DF2": -2.41, "RPBE": -1.26}, {"member": "bare monoclinic HfO₂(-111)", "note": "Its own record lists a doubt. Its path starts with one bond already parted, for which no saddle was located.", "r²SCAN+rVV10": -3.64, "HSE06-D3(BJ)": -3.78, "rev-vdW-DF2": -3.23, "RPBE": -2.03}, {"member": "bare monoclinic ZrO₂(-111)", "note": "Its own record lists a doubt. Its path starts with one bond already parted, for which no saddle was located.", "r²SCAN+rVV10": -3.52, "HSE06-D3(BJ)": -3.72, "rev-vdW-DF2": -3.15, "RPBE": -1.96}, {"member": "bare wurtzite ZnO(10-10)", "r²SCAN+rVV10": -3.78, "HSE06-D3(BJ)": -3.87, "rev-vdW-DF2": -3.37, "RPBE": -2.14}, {"member": "bare β-Si₃N₄(0001)", "note": "Its own record lists a doubt.", "r²SCAN+rVV10": -4.25, "HSE06-D3(BJ)": -4.52, "rev-vdW-DF2": -3.91, "RPBE": -2.68}], "agreement": {"margin": 0.03, "all methods but RPBE": {"on_each_member's_sign": {"agree": 7, "disagree": 0}, "on_each_pair's_order": {"agree": 21, "disagree": 0}}, "all methods": {"on_each_member's_sign": {"agree": 7, "disagree": 0}, "on_each_pair's_order": {"agree": 18, "disagree": 2, "too_close_to_tell": 1}}, "HSE06-D3(BJ) against r²SCAN+rVV10": {"on_each_member's_sign": {"agree": 7, "disagree": 0}, "on_each_pair's_order": {"agree": 21, "disagree": 0}, "mean_difference": -0.144, "mean_absolute_difference_as_percent_of_the_mean_size": 4.2, "mean_absolute_difference_in_changes_between_members_as_percent_of_their_mean_size": 11.6}, "rev-vdW-DF2 against r²SCAN+rVV10": {"on_each_member's_sign": {"agree": 7, "disagree": 0}, "on_each_pair's_order": {"agree": 21, "disagree": 0}, "mean_difference": 0.359, "mean_absolute_difference_as_percent_of_the_mean_size": 10.4, "mean_absolute_difference_in_changes_between_members_as_percent_of_their_mean_size": 15.3}, "RPBE against r²SCAN+rVV10": {"on_each_member's_sign": {"agree": 7, "disagree": 0}, "on_each_pair's_order": {"agree": 18, "disagree": 2, "too_close_to_tell": 1}, "mean_difference": 1.52, "mean_absolute_difference_as_percent_of_the_mean_size": 44.1, "mean_absolute_difference_in_changes_between_members_as_percent_of_their_mean_size": 41.1}}}, {"quantity": "the reaction energy, in eV", "methods_and_checks": ["Plane-wave PAW DFT on slabs in VASP 6.6.1, with no zero-point terms. A learned potential proposed the structures, r²SCAN+rVV10 converged them, and any other method is a single point on those. This sort of step missed our check against measurements. Against 2 measured activation energies of water's and methanol's sticking on Si(001), with zero-point terms added, r²SCAN+rVV10 was off by 0.45 eV on average (123% of their mean size), and too low in each. On the same structures the error was 0.27 eV (74%) in HSE06-D3(BJ), 0.33 eV (92%) in rev-vdW-DF2, 0.15 eV (40%) in RPBE. An apparent activation energy of sticking is only a rough measure of the saddle's energy from the gas. No precursor was checked. These checks, and any counts of repeated searches, are from calculations in our DFT code, another code. On our DFT code's structures for 81 cases, VASP's barriers and energies differed from that code's by a mean 0.016 eV in r²SCAN+rVV10 (1.4% of their mean size), by 0.009 eV or less in HSE06-D3(BJ) and RPBE (under 1%), and by 0.031 eV in rev-vdW-DF2 (3%). In the 38 quickest of 64 cases that were repeated whole, r²SCAN+rVV10's values differed by a median 0.013 eV (1%). But three of those searches ended with another path or site, and had values up to fourfold, or 1.5 eV, apart. RPBE has no dispersion term, so can put a state that dispersion binds, as it does a large adsorbed molecule, far too high. The methods' agreement is therefore also counted without it."], "members": [{"member": "bare Si(100), with buckled dimers (p(2×2))", "note": "Its own record lists a doubt.", "r²SCAN+rVV10": -2.3, "HSE06-D3(BJ)": -2.44, "rev-vdW-DF2": -2.15, "RPBE": -1.37}, {"member": "bare amorphous InGaZnO₄", "note": "It lies at whichever site of one amorphous patch its own search chose, so a difference from another member can be that of their sites.", "r²SCAN+rVV10": -4.17, "HSE06-D3(BJ)": -4.22, "rev-vdW-DF2": -3.65, "RPBE": -2.44}, {"member": "bare anatase TiO₂(101)", "r²SCAN+rVV10": -2.81, "HSE06-D3(BJ)": -2.91, "rev-vdW-DF2": -2.44, "RPBE": -1.08}, {"member": "bare monoclinic HfO₂(-111)", "note": "Its own record lists a doubt.", "r²SCAN+rVV10": -3.65, "HSE06-D3(BJ)": -3.79, "rev-vdW-DF2": -3.17, "RPBE": -1.57}, {"member": "bare monoclinic ZrO₂(-111)", "note": "Its own record lists a doubt.", "r²SCAN+rVV10": -3.61, "HSE06-D3(BJ)": -3.84, "rev-vdW-DF2": -3.18, "RPBE": -1.6}, {"member": "bare wurtzite ZnO(10-10)", "r²SCAN+rVV10": -3.97, "HSE06-D3(BJ)": -4.02, "rev-vdW-DF2": -3.52, "RPBE": -2.47}, {"member": "bare β-Si₃N₄(0001)", "note": "Its own record lists a doubt.", "r²SCAN+rVV10": -4.72, "HSE06-D3(BJ)": -5.04, "rev-vdW-DF2": -4.44, "RPBE": -3.03}], "agreement": {"margin": 0.03, "all methods but RPBE": {"on_each_member's_sign": {"agree": 7, "disagree": 0}, "on_each_pair's_order": {"agree": 20, "disagree": 1}}, "all methods": {"on_each_member's_sign": {"agree": 7, "disagree": 0}, "on_each_pair's_order": {"agree": 18, "disagree": 2, "too_close_to_tell": 1}}, "HSE06-D3(BJ) against r²SCAN+rVV10": {"on_each_member's_sign": {"agree": 7, "disagree": 0}, "on_each_pair's_order": {"agree": 20, "disagree": 1}, "mean_difference": -0.147, "mean_absolute_difference_as_percent_of_the_mean_size": 4.1, "mean_absolute_difference_in_changes_between_members_as_percent_of_their_mean_size": 11.7}, "rev-vdW-DF2 against r²SCAN+rVV10": {"on_each_member's_sign": {"agree": 7, "disagree": 0}, "on_each_pair's_order": {"agree": 20, "disagree": 0, "too_close_to_tell": 1}, "mean_difference": 0.383, "mean_absolute_difference_as_percent_of_the_mean_size": 10.6, "mean_absolute_difference_in_changes_between_members_as_percent_of_their_mean_size": 15.4}, "RPBE against r²SCAN+rVV10": {"on_each_member's_sign": {"agree": 7, "disagree": 0}, "on_each_pair's_order": {"agree": 18, "disagree": 1, "too_close_to_tell": 2}, "mean_difference": 1.67, "mean_absolute_difference_as_percent_of_the_mean_size": 46.3, "mean_absolute_difference_in_changes_between_members_as_percent_of_their_mean_size": 43.6}}}]}